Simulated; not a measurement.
{"formula": "KMg2Cd2As3", "space_group": "R-3m", "property": "band gap under pressure", "method": {"name": "r²SCAN+rVV10, from cells of slightly less and more volume with the shape and atoms relaxed, at 0 K", "program": "dft", "known_error": "In our tests of r²SCAN on nine mostly stiff crystals without moments, the gap's dE/d ln V was on average 1.0 eV from the measured one and its dE/dP 7 meV per GPa, though a soft crystal's error per GPa can be many times that."}, "caution": "The crystal's structure or ground state is in some doubt; see the notes after the results.", "values": {"gap_slope_with_pressure_meV_per_GPa": 59.3, "gap_slope_with_log_volume_eV": -2.32, "least_direct_gap_slope_with_log_volume_eV": -2.32, "hydrostatic_bulk_modulus_GPa": 39.1}, "structure": {"cell": {"a": 4.43, "c": 35.609}, "sites": [["K", "3a", 0, 0, 0], ["Mg", "6c", 0, 0, 0.1984], ["Cd", "6c", 0, 0, 0.4116], ["As", "3b", 0, 0, 0.5], ["As", "6c", 0, 0, 0.2711]], "relaxed_in": "r²SCAN+rVV10", "starting_structure": "a calculated one, made by putting other elements into a structure from the Materials Project or the Crystallography Open Database and relaxing it with the learned potential PET-OMat"}, "ground_state": {"method": "r²SCAN+rVV10", "program": "dft", "energy_above_hull_meV_per_atom": 0, "band_gap_eV": 0.62, "magnetic_order": "none"}, "notes_on_the_results": {"notes": ["With 2% less and more volume (steps of 0.02 in ln V), and the shape and atoms relaxed, the pressure changes by +0.82 and −0.75 GPa, which is a bulk modulus of 39.1 GPa. Each 1% of volume changes a by 0.23% and c by 0.54%.", "The r²SCAN+rVV10 gap changes by +45 meV when squeezed and by −48 meV when stretched, so dE/d ln V is −2.32 eV and dE/dP is 59.3 meV per GPa.", "The gap stays direct, so the least direct gap has nearly the same slope.", "The remaining notes are on the crystal's structure and ground state.", "At its size, the gap in r²SCAN+rVV10 is typically 20 to 40% too narrow, by our tests, and can be under half the real one."]}, "run_times": {"this_property": ["r²SCAN+rVV10 relaxation in a fixed cell, 5 runs (8 atoms, 242 k-points): from 6 s (1 step) to 16 s (4 steps) on 16 vCPUs (Intel Xeon), summing to 55 s.", "r²SCAN+rVV10 single point with band energies, 3 runs (8 atoms, 121 k-points, bands at 25 k-points): 9 to 11 s each on 4 vCPUs (Intel Xeon), summing to 30 s.", "Together these used 17 vCPU-minutes."]}}